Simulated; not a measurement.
{"formula": "Ba2PbUO6", "space_group": "Fm-3m", "property": "refractive index and optical absorption", "method": {"name": "r²SCAN by independent particles, moved to HSE06's gap, without excitons, local fields, phonons or spin–orbit coupling", "program": "dft", "known_error": "In our tests on 54 crystals with direct gaps over 1.2 eV, it missed the refractive index measured below the gap by 3% on average, while Abbe numbers were about a quarter too high, and absorption near the edge was often only half the measured."}, "notes": ["The onsets share the error of HSE06's gap. In our three tests on gaps that end in an empty f level, HSE06 without spin–orbit coupling lay 0 to 1.1 eV above the measured optical gap.", "The remaining notes are on the crystal's structure and ground state.", "Where empty 5f levels set the gap, that in r²SCAN can be far narrower than a hybrid functional's, and we haven't tested it against measurement.", "With spin–orbit coupling a gap in r²SCAN is usually too narrow, so it needn't be nearer the real one than the gap without."], "caution": "Some of these results are doubtful; see the notes after them.", "structure": {"cell": {"a": 8.961}, "sites": [["Ba", "8c", 0.25, 0.25, 0.25], ["Pb", "4a", 0, 0, 0], ["U", "4b", 0.5, 0.5, 0.5], ["O", "24e", 0.2686, 0, 0]], "relaxed_in": "r²SCAN", "starting_structure": "a calculated one from the Materials Project"}, "values": {"refractive_index_at_long_wavelengths": 2.17, "electronic_permittivity": 4.69, "refractive_index_at_589_nm": 2.25, "abbe_number": null, "onset_of_direct_absorption_at_1_per_μm_eV": 3.53, "onset_above_band_gap_eV": 0.96, "onset_of_direct_absorption_at_10_per_μm_eV": 4.33, "direct_absorption_at_589_nm_per_μm": 0, "efficiency_of_an_ideal_solar_cell_0.5_μm_thick_by_direct_absorption_percent": 0.8}, "ground_state": {"method": "r²SCAN", "program": "dft", "energy_above_hull_meV_per_atom": 115, "magnetic_order": "none"}, "notes_on_the_results": {"notes": ["Every transition is moved up by 1.37 eV, which makes the least direct gap 2.58 eV, as in HSE06. That is also its band gap.", "The transition across r²SCAN's least direct gap, at L, is forbidden or nearly so: its Kane energy 2|p|²/m is under 0.01 eV. The first transition at that point whose mean Kane energy is 1 eV or more lies 3.05 eV higher.", "Direct absorption that is under 1 per μm, but can still matter in a thick piece, begins at the least direct gap of 2.58 eV.", "Up to 10 eV, the mean ε₂, smoothed, has peaks of 0.43 at 3.7 eV, 8.4 at 4.7 eV, 3.4 at 5.7 eV and 6.4 at 7.7 eV.", "The index rises by 0.0701 from 656 to 486 nm, for an Abbe number of 17.9, which doesn't count, since the crystal absorbs at or near those wavelengths.", "Sunlight (AM1.5G) offers 5.3 mA/cm² above the band gap of 2.58 eV, of which a film 500 nm thick on a mirror, with no reflection at its front, absorbs 0.4. With only the radiative loss of a perfect absorber with that gap, a film's efficiency would be 0.8%. That is as uncertain as the absorption near the edge.", "The shift exceeds the gap that it corrects, so the strength of the absorption near the edge is uncertain. With an empty 5f shell, the real absorption can begin far under HSE06's gap. UO₃'s begins about 1 eV under it (Wei et al., Chem. Sci. 16, 6744, 2025), and uranyl salts absorb from 2.5 eV (Skrodzki et al., Sci. Rep. 8, 11629, 2018), though our HSE06 gives UO₂F₂ a gap of 5.0 eV. If p, d or f levels of Pb and uranium form a band edge, spin–orbit coupling mixes them, which can brighten a weak or forbidden transition, though not one that parity forbids. r²SCAN misplaces the f levels of uranium, so the transitions from or to them are unreliable.", "Spin–orbit coupling, which is left out, narrows the least direct gap by 0.10 eV, and may move the onsets by as much."]}, "run_times": {"this_property": ["HSE06 single point with band energies (10 atoms, 5×5×5 k-mesh, bands at 4 k-points): 71 s on 16 vCPUs (AMD EPYC).", "r²SCAN single point with independent-particle optics, 2 runs (10 atoms, 5×5×5 k-mesh): 8 s (1 k-point for the optics, 37 empty bands) and 66 s (59 empty bands) on 4 vCPUs (AMD EPYC).", "Together these used 24 vCPU-minutes."]}}